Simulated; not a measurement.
{"formula": "RbAuTe", "space_group": "Pmma", "property": "electronic permittivity and Born charges", "method": {"name": "HSE06 perturbation theory, with the ions held, on the structure from r²SCAN+rVV10", "program": "dft", "known_error": "In our tests of HSE06 on 19 crystals without moments, the electronic permittivity was typically 2% from the measured one, and at worst 35% too low."}, "notes": ["The indices and the reflectance, at normal incidence, hold well below the gap and above the vibrations, and the polarisability is by Clausius and Mossotti's relation. A single permittivity is a mean over directions, and the single index and the reflectance follow from the mean electronic permittivity. The principal indices are listed lowest first, and the birefringence is their spread.", "Tensors have x along a and y in the plane of a and b, and a Born tensor is that of the atom at its site's listed position, with a row for each direction of the field.", "The structure's stability wasn't tested in HSE06.", "The values leave out spin–orbit coupling.", "The remaining notes are on the crystal's structure and ground state.", "Without spin–orbit coupling, a narrow gap in r²SCAN+rVV10 of a compound of Sb, Te, Hg or Tl can be too wide as well as too narrow.", "With spin–orbit coupling a gap in r²SCAN+rVV10 is usually too narrow, so it needn't be nearer the real one than the gap without."], "caution": "Some of these results are doubtful; see the notes after them.", "values": {"electronic_permittivity": 5.8, "refractive_index": 2.41, "principal_refractive_indices": [1.861, 2.471, 2.797], "birefringence": 0.936, "reflectance_below_the_gap": 0.171, "electronic_polarisability_Å3_per_formula_unit": 15.6, "electronic_permittivity_tensor": [[7.83, 0, 0], [0, 3.46, 0], [0, 0, 6.11]], "born_charges_e": [{"site": "Rb", "mean": 1.26, "tensor": [[1.16, 0, 0], [0, 1.36, 0], [0, 0, 1.25]]}, {"site": "Au", "mean": 0.34, "tensor": [[0.66, 0, -1.35], [0, -0.45, 0], [-0.39, 0, 0.82]]}, {"site": "Te", "mean": -1.6, "tensor": [[-1.81, 0, 0], [0, -0.91, 0], [0, 0, -2.07]]}]}, "structure": {"cell": {"a": 5.821, "b": 5.03, "c": 7.258}, "sites": [["Rb", "2e", 0.25, 0, 0.2913], ["Au", "2b", 0, 0.5, 0], ["Te", "2f", 0.25, 0.5, 0.6991]], "relaxed_in": "r²SCAN+rVV10", "starting_structure": "a measured one from the Crystallography Open Database"}, "ground_state": {"method": "r²SCAN+rVV10", "program": "dft", "energy_above_hull_meV_per_atom": 0, "magnetic_order": "none"}, "notes_on_the_results": {"notes": ["Where the gap without exact exchange is narrow or closed, as it is here, HSE06's electronic permittivity can be far off."]}, "run_times": {"this_property": ["HSE06 single point (6 atoms, 54 k-points): 15 s on 16 vCPUs (AMD EPYC).", "HSE06 DFPT permittivity and Born charges with their ground state (6 atoms, 54 k-points, 360-point k-mesh for the field's response in a reduced basis, 896-point k-mesh for the sum of the electric susceptibility, 18-point k-mesh for the exact exchange in that response): 16 min on 32 vCPUs (AMD EPYC).", "Together these used 8.5 vCPU-hours."]}}